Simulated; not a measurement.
{"formula": "K2Si4O9", "space_group": "P6_3/m", "property": "relaxed structure and ground state", "method": {"name": "PBE", "program": "VASP 6.6.1", "in_general": "The crystal is relaxed with density functional theory in VASP, a plane-wave PAW code, using PBE, a GGA functional, with spin. DFT starts from a learned potential's guess (PET-MAD or PET-OMat) where that lies near the starting structure, and from the starting structure too where the guess goes far. A few collinear magnetic orders are tried wherever a moment survives, and the relaxation keeps the starting symmetry unless such an order lowers it. All this is at 0 K, for perfectly ordered crystals, without zero-point energy, spin–orbit coupling, a Hubbard U or long-range dispersion forces. VASP gives the energies, forces and stresses, and our own optimiser moves the atoms and the cell, with the stress corrected for the finite cutoff."}, "structure": {"cell": {"a": 6.702, "c": 9.631}, "sites": [["K", "4f", "1/3", "2/3", 0.0583], ["Si", "2b", 0, 0, 0], ["Si", "6h", 0.3659, 0.1339, 0.25], ["O", "6h", 0.4928, 0.4198, 0.25], ["O", "12i", 0.0256, 0.7922, 0.6059]], "relaxed_in": "PBE", "starting_structure": "a measured one from the Crystallography Open Database", "before_relaxation": {"space_group": "P6_3/m", "cell": {"a": 6.612, "c": 9.51}, "sites": [["K", "4f", "1/3", "2/3", 0.0578], ["Si", "2b", 0, 0, 0], ["Si", "6h", 0.3653, 0.1319, 0.25], ["O", "6h", 0.4915, 0.4181, 0.25], ["O", "12i", 0.023, 0.7909, 0.6061]]}}, "values": {"volume_Å3_per_atom": 12.49, "density_g_per_cm3": 2.97, "formation_energy_eV_per_atom": -2.6, "band_gap_eV": 4.65, "least_direct_gap_eV": 4.96, "magnetic_order": "none"}, "measured": ["Measured at an unlisted temperature: a = 6.612 Å and c = 9.510 Å (Swanson and Prewitt, American Mineralogist 68, 581, 1983; COD 9000877). That crystal was made under high pressure. The relaxed volume is 4.0% larger. In the measured cell, the relaxed fractional coordinates put every atom within 0.02 Å of its measured place."], "notes_on_the_results": {"notes": ["Relaxed K₂Si₄O₉: space group P6_3/m, 30 atoms in the primitive cell, 12.49 Å³ per atom, 2.97 g/cm³", "Neighbours: K has 12 O at 2.84 to 3.34 Å. Si1 has 6 O at 1.80 Å [SiO₆ octahedron]. Si2 has 4 O (2 at 1.61, 1 at 1.66 and 1 at 1.68 Å) [SiO₄ tetrahedron, angles 104 to 119°]. O1 has 2 Si at 1.66 and 1.68 Å (134° apart) and 4 K (2 at 3.01 and 2 at 3.34 Å). O2 has 2 Si at 1.61 and 1.80 Å (142° apart) and 2 K at 2.84 and 3.03 Å. The shortest Si–Si distance is 3.08 Å, K–Si 3.46 Å and K–K 3.69 Å.", "Formation energy: −2.600 eV per atom, from bcc K (space group Im-3m), Si (space group Fd-3m) and O₂ molecules.", "Magnetism: no moments survive from a start with parallel spins.", "Band gap (PBE): 4.65 eV, indirect, from M to Γ. The least direct gap is 4.96 eV, at Γ."]}, "run_times": {"this_calculation": ["The learned potential PET-MAD, first guess at the structure, which DFT may not use (30 atoms): 11 s on 4 vCPUs (AMD EPYC).", "VASP, PBE single point, 2 runs (30 atoms): 38 s (75 k-points) and 40 s (18 k-points, spin-polarised, light settings) on 32 vCPUs (AMD EPYC).", "The learned potential PET-OMat, finite-difference Hessian to precondition DFT's relaxation (30 atoms): 12 s on 4 vCPUs (Intel Xeon).", "VASP, PBE relaxation (30 atoms, 18 k-points, 3 steps): 69 s on 32 vCPUs (AMD EPYC).", "VASP, PBE single point with band energies (30 atoms, 48 k-points, bands at 49 k-points): 3.1 min on 32 vCPUs (AMD EPYC).", "Together these used 3.0 vCPU-hours."]}}